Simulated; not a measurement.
{"formula": "YMn2Pd9", "space_group": "P4/mmm", "property": "altermagnetism and spin splitting", "method": {"name": "r²SCAN", "program": "dft", "known_error": "Its classing of a given order agreed with a second analysis for all 137 antiferromagnets in our tests, so it is as sure as the calculated order and structure."}, "notes": ["The remaining notes are on the crystal's structure and ground state.", "r²SCAN can give a metal moments that are too large, or that the real one lacks, and can choose the wrong order."], "structure": {"cell": {"a": 3.987, "c": 11.809}, "sites": [["Y", "1a", 0, 0, 0], ["Mn", "2g", 0, 0, 0.3406], ["Pd", "1c", 0.5, 0.5, 0], ["Pd", "2e", 0, 0.5, 0.5], ["Pd", "2h", 0.5, 0.5, 0.3388], ["Pd", "4i", 0, 0.5, 0.1791]], "relaxed_in": "r²SCAN", "starting_structure": "a calculated one from the Alexandria database"}, "values": {"is_altermagnet": false, "largest_spin_moment_within_a_sphere_μB": 4.19}, "ground_state": {"method": "r²SCAN", "program": "dft", "energy_above_hull_meV_per_atom": 18, "magnetic_order": "antiferromagnetic"}, "notes_on_the_results": {"notes": ["In the calculated order, spins are parallel out to 7.97 Å, and opposed in all of the Mn–Mn pairs at 8.04 Å and in none at 8.82 Å. The real crystal's pattern can be another.", "It isn't an altermagnet, since a translation takes one spin's atoms to the other's, which makes the two spins' bands the same at every k-point. None of the orders that were searched is one."]}}